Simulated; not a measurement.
{"formula": "HfZr2N3", "space_group": "P-3m1", "property": "orbital make-up of the electronic states", "method": {"name": "r²SCAN, with Löwdin's projections of the states", "program": "our DFT code", "known_error": "In our tests on 61 crystals, our DFT code and VASP agreed within 0.05 eV on a centre and 1 point on a share nine times in ten, but another choice of orbitals often changes a share by 10 to 60% of itself, and typically moves a centre by 0.1 eV, or by 0.3 for an early metal's d and 0.7 for a metal's p."}, "notes": ["Our DFT code projects the states on free atoms' orbitals, made orthogonal by Löwdin's method, and our own script averages over energy, so counts and shares are approximate.", "A shell's centre is the mean energy of the middle 80% of its filled states, over all its element's atoms, and its marks are the means around their 10% and 90% points. Its count includes its share of the bonds, so a formally empty shell has one too.", "What a shell has below the lowest energy that is counted, as in the 2s bands of N, O and F, is left out, so its count can be short.", "Energies are from the Fermi level, and states are counted down to −12 eV. A shell may have gaps between its marks, so its centre is a mean and needn't be a level. Weight in a distant band can pull a mark far out, and the centre too.", "Densities of states are of both spins, and are converged to about 5%, except beside narrow peaks and in dips. Those at the Fermi level are averaged over about 0.1 eV, so beside a steep edge they take in its tail.", "The rest of the states lies in shells that aren't named, such as most elements' outer s, or in no orbital, as between the atoms. Most metals' empty p shells aren't projected on, so their neighbours' counts and shares take in part of that weight.", "These states are calculated without spin–orbit coupling, which would split Hf 5d."], "structure": {"cell": {"a": 3.227, "c": 7.921}, "sites": [["Hf", "1a", 0, 0, 0], ["Zr", "2d", "1/3", "2/3", 0.3346], ["N", "1b", 0, 0, 0.5], ["N", "2d", "1/3", "2/3", 0.8406]], "relaxed_in": "r²SCAN", "starting_structure": "a calculated one from the Open Quantum Materials Database"}, "values": {"filled_shells": {"Hf 5d": {"electrons_per_atom": 2.3, "centre_eV": -4.88, "lower_mark_eV": -7.3, "upper_mark_eV": -0.7}, "Zr 4d": {"electrons_per_atom": 2.5, "centre_eV": -4.22, "lower_mark_eV": -6.9, "upper_mark_eV": -0.5}, "N 2p": {"electrons_per_atom": 4.1, "centre_eV": -5.53, "lower_mark_eV": -7.1, "upper_mark_eV": -3.8}}, "states_at_the_fermi_level_per_eV_per_atom": 0.32, "mean_states_per_eV_per_atom_in_ranges_from_the_fermi_level": {"−1.5 to 0 eV": 0.23, "−0.3 to 0 eV": 0.32, "0 to 0.3 eV": 0.31, "0 to 1.5 eV": 0.36}, "shares_at_the_fermi_level_percent": {"Zr 4d": 58, "Hf 5d": 20, "N 2p": 17, "the rest": 4}, "states_at_the_fermi_level_per_eV_per_atom_of_its_element": {"Hf 5d": 0.39, "Zr 4d": 0.56, "N 2p": 0.11}}, "ground_state": {"method": "r²SCAN", "program": "our DFT code", "energy_above_hull_meV_per_atom": 40, "magnetic_order": "none"}, "notes_on_the_results": {"notes": ["Within 1.5 eV of the Fermi level the density of states, per eV and atom and averaged over about 0.1 eV, is highest (0.43) at the upper end of that range. Within 1.5 eV of the Fermi level it is lowest (0.15) at the lower end of that range."]}, "run_times": {"this_property": ["Our DFT code, r²SCAN single point with density of states (6 atoms, 845 k-points, 4,761-point k-mesh for the density of states): 8 s on 16 vCPUs (AMD EPYC)."]}}